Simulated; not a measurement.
{"material": "amorphous SiO₂/largely crystalline HfO₂ with an oxide layer of Bi, at 10.9×10¹⁴ cations/cm²", "family": "thinner and thicker dipole layers between amorphous silica and largely crystalline hafnia", "design": {"dopant": "Bi", "codopant": null, "share": 50, "cations": 12}, "added_cations_1e14_per_cm2": {"Bi": 10.88}, "method": "Learned potentials made this structure. NEP89 quenched the two films, and PET-MAD relaxed them, and then, with every mass set to 25 u, melted the middle of the stack at 5000 K, held it at 3200 K for 4.5 ps, cooled it to 1400 K in 9 ps and then to 100 K, and relaxed it. r²SCAN at 500 eV (PAW, Γ point, dipole correction) then relaxed it for up to 12 steps, towards 0.12 eV/Å. Atoms tagged 0 stayed where the potentials put them, and those tagged 2 moved as one body. The undoped stacks' and crystalline oxides' values were calculated beforehand in the DFT code, with the same PAW files. A threshold shift is the vacuum step of a blank, which is the same stack with a layer of HfO₂, less this stack's. The blank's layer has as many cations as this one. What HSE06 adds to the blank is taken from a blank with eight. No cell was tested for whether bonds still join the silica to the hafnia.", "check_against_measurements": "At this dose the method failed its check. With La, Al and Y, mean shifts from the blank were 0.37 V off, where predicting no shift gives 0.29, though the three came out in the measured order. From the stack with no layer, which wasn't the check's zero, they were 0.20 V off. The measured values were interpolated or scaled from other doses, and the other elements and quantities are unchecked at this one. No measured shift was compared for Bi.", "limits": "There is no silicon channel, gate metal or fixed charge, and the layer was put at the interface by hand. The potentials have no explicit long-range electrostatics. PET-MAD's energies favour large dipoles more than r²SCAN's do, so it probably exaggerates differences between layers. The slab's free faces can set its gap. The melt's height is fixed by an assumed volume for each oxide, which the added thickness mostly repeats.", "note": "This is one small glass. Its step scatters from glass to glass by 0.6 to 1.2 V, depending on the layer, so only the mean of many is a prediction. A state's shares are as the DFT code divides it among the atoms, and another division would give other shares.", "zero_of_the_shifts": "The blank only adds HfO₂ to HfO₂, which should shift nothing, yet its vacuum step lies 0.41 ± 0.05 V from that of the stack with no layer, for an unknown cause. So the zero of these shifts is unsure by about that much, and those from the blank were mostly more negative than the measured ones.", "threshold_shift_of_all_cells_V": {"mean": -0.987, "standard_error": 0.062, "cells": 127, "mean_from_the_stack_with_no_layer": -0.577}, "r2SCAN": {"vacuum_step_hafnia_less_silica_eV": -2.107, "slab_gap_eV": 3.145, "highest_filled_state_shares": {"O": 0.77, "Si": 0.01, "Hf": 0.02, "Bi": 0.2}, "lowest_empty_state_shares": {"O": 0.44, "Si": 0.0, "Hf": 0.08, "Bi": 0.47}, "threshold_shift_V": 0.175, "largest_force_left_eV_per_angstrom": 0.093, "dopants": {"Bi": {"effective_coordination_number": 3.43, "oxygen_bond_angstrom": 2.165, "share_of_its_oxygens_on_Si": 0.36, "share_of_its_oxygens_on_Hf": 0.52}}, "Si_O_Si_bridges": 42, "oxygens_on_one_Si": 12, "O_O_bonds": 0}, "structure_from_the_learned_potentials": {"cell_angstrom": [10.5, 10.5, 31.0], "elements": "O O O Si O Si O Si O O O Si Si O Si O Si O O Si O O O Si Si O O O Si Si O Si O Si O Si O Si O Si O O Si O Si O O O O Si O O O O O O O O O O Si O Si O Si O O O O O Si O O O O O Hf O Hf Hf Hf Hf O O O O Hf O O Hf O O Hf O O Hf O O Hf O O O Hf O O O O Hf O Hf Hf O O O Hf O Hf O Hf O Hf O O Hf O O O O O O O O O O Hf Hf O Hf O Hf O O Hf O O O Bi O O Bi O Bi O Bi O O O Bi O O O O Bi O Bi O O Bi Bi Bi Bi O Bi O", "tags": "000101100101110000010110110111000110101010011011010010101100001101010001111121112211212122222212221121112121221222111212111222212112112122122112111111111111111111111111111111", "positions_angstrom": [[5.747, 2.725, 7.65], [1.735, 3.892, 5.681], [0.318, 4.396, 7.828], [6.337, 2.995, 9.171], [6.294, 5.914, 7.51], [3.527, 5.009, 13.419], [1.091, 1.98, 12.282], [0.259, 4.372, 6.2], [9.318, 0.576, 5.419], [5.426, 3.83, 10.277], [5.131, 6.697, 5.414], [9.59, 9.549, 10.52], [0.462, 4.975, 9.337], [2.824, 0.409, 20.825], [8.843, 1.992, 6.08], [10.344, 5.91, 5.797], [7.461, 5.685, 8.612], [9.013, 8.357, 6.059], [1.593, 8.544, 7.783], [6.888, 8.122, 10.426], [6.5, 4.325, 5.459], [5.587, 8.875, 9.824], [9.466, 9.668, 12.11], [5.953, 2.95, 6.061], [1.542, 7.947, 9.283], [4.9, 5.124, 12.525], [3.918, 0.04, 8.646], [9.566, 5.312, 10.127], [9.082, 5.259, 11.706], [4.213, 8.945, 9.0], [9.634, 3.344, 5.59], [9.035, 6.769, 6.261], [1.346, 0.962, 8.452], [1.075, 3.546, 11.887], [5.498, 8.688, 14.342], [6.416, 5.857, 5.88], [0.357, 8.625, 10.134], [2.049, 9.017, 6.301], [10.135, 6.227, 16.917], [10.226, 0.905, 8.483], [7.027, 6.604, 9.88], [4.352, 7.884, 7.753], [3.193, 3.701, 6.409], [1.353, 6.341, 9.283], [5.974, 4.145, 11.8], [0.735, 9.336, 5.443], [2.981, 8.376, 9.925], [2.361, 4.238, 12.582], [9.304, 1.963, 7.649], [6.742, 9.038, 13.355], [8.743, 6.346, 7.834], [9.842, 10.011, 7.756], [10.141, 4.184, 12.389], [4.4, 3.028, 5.496], [8.194, 8.957, 9.957], [3.531, 5.275, 6.89], [1.17, 3.834, 10.276], [6.86, 1.669, 9.918], [7.236, 1.981, 5.744], [2.794, 10.474, 6.408], [9.833, 9.723, 6.156], [7.792, 6.409, 5.306], [0.966, 1.091, 13.684], [9.918, 1.182, 14.169], [3.943, 6.858, 6.516], [9.76, 0.614, 10.009], [7.516, 4.09, 8.929], [7.553, 4.665, 11.794], [2.828, 7.73, 5.703], [3.059, 2.506, 7.531], [2.815, 0.906, 7.761], [6.713, 8.081, 12.036], [10.226, 9.369, 15.96], [8.874, 0.852, 18.006], [8.935, 2.798, 22.045], [6.605, 0.085, 12.898], [0.475, 5.62, 25.264], [5.645, 8.105, 21.986], [9.749, 2.631, 18.482], [0.349, 2.129, 21.553], [2.226, 8.284, 24.159], [7.474, 5.62, 25.264], [9.5, 3.451, 16.718], [6.079, 2.762, 12.646], [7.475, 6.873, 23.68], [2.264, 5.587, 17.647], [9.224, 8.284, 24.162], [5.758, 3.095, 22.005], [7.472, 4.149, 23.876], [5.721, 3.033, 24.166], [0.473, 9.399, 23.876], [9.222, 4.472, 25.691], [7.475, 0.368, 25.27], [7.472, 1.622, 23.688], [7.443, 1.937, 20.093], [0.474, 0.367, 25.27], [5.728, 9.721, 25.691], [2.224, 4.47, 25.693], [2.573, 1.585, 18.726], [5.992, 3.922, 19.086], [7.477, 9.401, 23.873], [7.367, 9.214, 17.167], [7.275, 4.047, 20.864], [8.614, 5.509, 21.522], [5.719, 1.665, 25.642], [7.548, 9.524, 20.636], [2.222, 6.913, 25.631], [1.973, 4.916, 19.619], [5.724, 6.915, 25.634], [3.973, 5.62, 25.262], [8.392, 9.417, 18.83], [3.97, 4.147, 23.874], [9.222, 9.719, 25.694], [9.225, 1.663, 25.642], [7.497, 7.3, 21.29], [9.42, 7.922, 22.003], [4.075, 6.471, 21.529], [2.221, 1.66, 25.644], [0.116, 5.84, 21.74], [5.721, 4.474, 25.688], [4.034, 2.049, 21.454], [1.858, 1.917, 14.822], [3.195, 3.252, 19.937], [2.222, 3.03, 24.169], [0.474, 6.872, 23.678], [3.974, 6.873, 23.678], [2.226, 9.718, 25.689], [1.227, 3.289, 18.086], [9.226, 6.913, 25.636], [0.637, 1.513, 19.686], [3.81, 5.941, 19.602], [0.474, 1.62, 23.687], [9.664, 0.336, 21.61], [4.621, 1.162, 19.499], [9.222, 3.032, 24.168], [4.452, 9.577, 20.819], [3.971, 1.621, 23.686], [5.727, 8.284, 24.159], [0.388, 4.028, 20.736], [3.976, 0.367, 25.269], [3.978, 9.4, 23.875], [0.687, 6.584, 20.081], [7.618, 0.813, 21.706], [0.474, 4.147, 23.876], [5.728, 6.726, 17.129], [5.563, 0.451, 21.83], [4.479, 5.127, 17.694], [3.878, 2.308, 17.157], [1.499, 10.084, 13.474], [1.34, 8.624, 17.156], [8.052, 7.322, 19.299], [3.385, 8.539, 13.666], [2.971, 6.448, 13.845], [0.848, 4.582, 16.256], [2.177, 10.449, 17.779], [3.051, 8.218, 21.525], [6.11, 5.739, 21.154], [8.248, 5.776, 17.72], [10.312, 9.118, 19.05], [8.622, 4.164, 19.192], [2.21, 2.656, 22.184], [2.971, 8.619, 15.677], [0.545, 9.199, 20.998], [8.106, 8.843, 14.275], [10.07, 8.285, 13.561], [4.967, 8.782, 19.15], [3.827, 4.142, 14.792], [3.903, 2.063, 15.047], [8.702, 0.249, 15.679], [7.69, 1.58, 11.91], [5.238, 8.74, 17.012], [2.336, 5.495, 21.74], [6.101, 1.989, 18.303], [9.218, 6.687, 12.385]]}, "structure_after_r2SCAN": {"cell_angstrom": [10.5, 10.5, 31.0], "elements": "O O O Si O Si O Si O O O Si Si O Si O Si O O Si O O O Si Si O O O Si Si O Si O Si O Si O Si O Si O O Si O Si O O O O Si O O O O O O O O O O Si O Si O Si O O O O O Si O O O O O Hf O Hf Hf Hf Hf O O O O Hf O O Hf O O Hf O O Hf O O Hf O O O Hf O O O O Hf O Hf Hf O O O Hf O Hf O Hf O Hf O O Hf O O O O O O O O O O Hf Hf O Hf O Hf O O Hf O O O Bi O O Bi O Bi O Bi O O O Bi O O O O Bi O Bi O O Bi Bi Bi Bi O Bi O", "tags": "000101100101110000010110110111000110101010011011010010101100001101010001111121112211212122222212221121112121221222111212111222212112112122122112111111111111111111111111111111", "positions_angstrom": [[5.747, 2.725, 7.65], [1.735, 3.892, 5.681], [0.318, 4.396, 7.828], [6.334, 2.999, 9.163], [6.294, 5.914, 7.51], [3.494, 5.072, 13.295], [1.149, 1.942, 12.132], [0.259, 4.372, 6.2], [9.318, 0.576, 5.419], [5.415, 3.835, 10.255], [5.131, 6.697, 5.414], [9.568, 9.539, 10.481], [0.458, 4.991, 9.321], [2.963, 0.572, 20.567], [8.843, 1.992, 6.08], [10.344, 5.91, 5.797], [7.461, 5.685, 8.612], [9.013, 8.357, 6.059], [1.593, 8.544, 7.783], [6.883, 8.12, 10.396], [6.5, 4.325, 5.459], [5.578, 8.876, 9.816], [9.409, 9.643, 12.064], [5.953, 2.95, 6.061], [1.54, 7.951, 9.281], [4.891, 5.196, 12.446], [3.918, 0.04, 8.646], [9.568, 5.325, 10.123], [9.09, 5.224, 11.701], [4.208, 8.946, 8.994], [9.634, 3.344, 5.59], [9.035, 6.769, 6.261], [1.346, 0.962, 8.452], [1.085, 3.517, 11.802], [5.452, 8.761, 14.251], [6.416, 5.857, 5.88], [0.347, 8.621, 10.122], [2.049, 9.017, 6.301], [10.137, 6.153, 16.65], [10.226, 0.905, 8.483], [7.016, 6.593, 9.879], [4.352, 7.884, 7.753], [3.193, 3.701, 6.409], [1.357, 6.347, 9.278], [5.959, 4.173, 11.772], [0.735, 9.336, 5.443], [2.977, 8.378, 9.927], [2.369, 4.218, 12.488], [9.304, 1.963, 7.649], [6.72, 9.079, 13.289], [8.743, 6.346, 7.834], [9.842, 10.011, 7.756], [10.147, 4.115, 12.337], [4.4, 3.028, 5.496], [8.183, 8.942, 9.897], [3.531, 5.275, 6.89], [1.17, 3.826, 10.208], [6.854, 1.673, 9.905], [7.236, 1.981, 5.744], [2.794, 10.474, 6.408], [9.833, 9.723, 6.156], [7.792, 6.409, 5.306], [0.974, 1.058, 13.52], [9.927, 1.17, 13.972], [3.943, 6.858, 6.516], [9.746, 0.611, 10.001], [7.516, 4.09, 8.929], [7.555, 4.64, 11.772], [2.828, 7.73, 5.703], [3.059, 2.506, 7.531], [2.815, 0.906, 7.761], [6.72, 8.08, 12.005], [10.155, 9.433, 15.854], [8.892, 0.886, 17.784], [9.066, 2.942, 21.746], [6.563, 0.112, 12.792], [0.624, 5.758, 24.963], [5.764, 8.253, 21.718], [9.763, 2.664, 18.249], [0.488, 2.269, 21.274], [2.375, 8.422, 23.858], [7.623, 5.758, 24.963], [9.533, 3.301, 16.436], [6.031, 2.801, 12.639], [7.625, 7.01, 23.379], [2.321, 5.624, 17.303], [9.373, 8.421, 23.861], [5.926, 3.202, 21.707], [7.622, 4.286, 23.575], [5.871, 3.171, 23.865], [0.623, 9.537, 23.575], [9.372, 4.61, 25.39], [7.625, 0.506, 24.969], [7.621, 1.76, 23.387], [7.614, 2.1, 19.765], [0.624, 0.505, 24.969], [5.878, 9.859, 25.39], [2.374, 4.608, 25.393], [2.665, 1.644, 18.454], [6.103, 4.102, 18.842], [7.626, 9.539, 23.572], [7.264, 9.388, 16.919], [7.389, 4.203, 20.575], [8.731, 5.655, 21.216], [5.868, 1.802, 25.341], [7.651, 9.649, 20.359], [2.372, 7.05, 25.331], [2.055, 4.999, 19.29], [5.873, 7.053, 25.333], [4.122, 5.758, 24.961], [8.381, 9.465, 18.53], [4.12, 4.285, 23.573], [9.371, 9.857, 25.393], [9.375, 1.8, 25.341], [7.593, 7.426, 21.028], [9.557, 8.056, 21.694], [4.146, 6.599, 21.215], [2.371, 1.798, 25.344], [0.249, 5.981, 21.434], [5.871, 4.612, 25.387], [4.165, 2.197, 21.152], [1.863, 1.871, 14.671], [3.277, 3.342, 19.617], [2.371, 3.168, 23.868], [0.623, 7.01, 23.378], [4.124, 7.011, 23.378], [2.376, 9.856, 25.388], [1.246, 3.354, 17.827], [9.376, 7.051, 25.335], [0.712, 1.572, 19.431], [3.861, 6.056, 19.289], [0.623, 1.758, 23.386], [9.754, 0.47, 21.372], [4.756, 1.296, 19.199], [9.371, 3.17, 23.867], [4.539, 9.692, 20.608], [4.12, 1.759, 23.386], [5.876, 8.422, 23.859], [0.492, 4.145, 20.45], [4.126, 0.505, 24.968], [4.128, 9.538, 23.574], [0.815, 6.684, 19.765], [7.722, 0.972, 21.405], [0.623, 4.285, 23.576], [5.531, 6.996, 16.753], [5.689, 0.597, 21.527], [4.498, 5.304, 17.325], [3.896, 2.312, 16.87], [1.484, 10.043, 13.299], [1.33, 8.659, 16.955], [8.067, 7.392, 19.001], [3.376, 8.582, 13.444], [2.875, 6.501, 13.662], [0.844, 4.517, 15.966], [2.278, 10.413, 17.655], [3.117, 8.351, 21.337], [6.201, 5.879, 20.914], [8.241, 5.846, 17.436], [10.309, 9.169, 18.77], [8.728, 4.319, 18.87], [2.35, 2.81, 21.889], [2.929, 8.741, 15.443], [0.597, 9.383, 20.674], [8.077, 8.908, 14.207], [10.044, 8.305, 13.533], [4.994, 8.854, 18.961], [3.791, 4.209, 14.672], [3.916, 2.104, 14.78], [8.655, 0.363, 15.502], [7.67, 1.624, 11.883], [5.114, 9.01, 16.778], [2.443, 5.603, 21.457], [6.192, 2.193, 18.011], [9.232, 6.61, 12.454]]}, "run_times": ["melt and quench of 2 cells with the learned potential PET-MAD, 64 runs (174 atoms): 2,103 to 5,799 s each on 4 vCPUs (AMD EPYC, Intel Xeon).", "r²SCAN relaxation, 127 runs (174 atoms): 125 to 728 s each on 16 vCPUs (AMD EPYC, Intel Xeon).", "HSE06 single point, 4 runs (174 atoms): 515 to 901 s each on 16 vCPUs (AMD EPYC)."]}